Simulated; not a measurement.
{"formula": "Sr4ZnGa3", "space_group": "Imm2", "property": "optical response and colour of a metal", "method": {"name": "r²SCAN", "program": "dft", "known_error": "In our tests on 21 metals, its reflectance near 633 nm missed the measured one by 4 percentage points in the median, but by 19 to 28 in copper, TiN and AuAl₂, and in an earlier test by 38 in VN."}, "notes": ["The spectrum is that of independent particles, without local fields or spin–orbit coupling. The free electrons' damping isn't calculated, but taken as 0.1 eV. The transitions between bands are smeared by 0.1 eV, and their lifetimes, which would smooth peaks and dips, are left out.", "A reflectance is a flat surface's at normal incidence, and the colour is that of its mirror reflection in daylight. They and ε are means over polarisations. The film is free-standing and has that mean ε, and the sunlight is AM1.5G. The sphere is far smaller than the wavelength, and a value for a range is a mean over photon energy. The dip is the lowest clear local minimum from 390 to 750 nm, and its place is only rough.", "The lowest plasmon is taken as the first energy at which ε₁ rises through zero with an ε₂ under 2, or under 5 if that zero is sharp. The strongest peak of energy loss can lie far higher. Over 8 eV ε₁ often grazes zero, so the plasmon can be many eV wide, and another zero could have counted. Its energy hasn't been tested against measurement."], "structure": {"cell": {"a": 4.458, "b": 4.668, "c": 23.932}, "sites": [["Sr", "2a", 0, 0, 0], ["Sr", "2a", 0, 0, 0.391], ["Sr", "2b", 0, 0.5, 0.1442], ["Sr", "2b", 0, 0.5, 0.7505], ["Zn", "2a", 0, 0, 0.546], ["Ga", "2a", 0, 0, 0.851], ["Ga", "2b", 0, 0.5, 0.2913], ["Ga", "2b", 0, 0.5, 0.6008]], "relaxed_in": "r²SCAN", "starting_structure": "a calculated one, made by putting other elements into a structure from the Materials Project or the Crystallography Open Database and relaxing it with the learned potential PET-OMat"}, "values": {"unscreened_plasma_energy_of_free_electrons_eV": 2.69, "least_unscreened_plasma_energy_over_polarisations_eV": 1.96, "polarisation_of_plasmon_and_onset": "along a", "lowest_plasmon_eV": 10.55, "interband_onset_eV": null, "reflectance_percent": {"450 nm": 51, "550 nm": 51, "633 nm": 51, "650 nm": 50}, "permittivity_at_633_nm": {"ε1": -1.9, "ε2": 14}, "dip_in_reflectance": {"wavelength_nm": 480, "reflectance_percent": 43}, "interband_ε2": {"0.5 eV": 43, "0.75 eV": 27, "1 eV": 20, "1.25 eV": 16, "1.5 eV": 15, "2 eV": 14, "3 eV": 6.2, "5 eV": 4.4}, "plasmonic_quality_−ε1/ε2_at_633_nm": 0.14, "colour_CIELAB": {"L*": 76, "a*": 2, "b*": 2, "C*": 3}, "sunlight_absorbed_by_an_opaque_piece_percent": 47, "daylight_through_a_10_nm_film_percent": 37, "width_of_hyperbolic_range_eV": 0.0, "absorption_of_a_small_sphere_in_water_um2_per_um3": {"400 to 700 nm": 28, "700 to 1350 nm": 8.5}, "mean_interband_ε2_from_800_to_2500_nm": 22}, "ground_state": {"method": "r²SCAN", "program": "dft", "energy_above_hull_meV_per_atom": 42, "magnetic_order": "none"}, "notes_on_the_results": {"notes": ["The free electrons' plasma energy is 2.69 eV (3.0 along a, 3.0 along b and 2.0 along c). The plasmon is given for light polarised along a, where the crystal conducts best. That polarisation's ε₁ first rises through zero at 4.08 eV, but with an ε₂ of 3.9 that is too damped to count as a plasmon. With such a loss a zero counts only if its width is under a fifth of its energy, and this one's width is 2.86 eV. The lowest zero that is sharp, or has little loss, is the plasmon at 10.55 eV.", "For light polarised along a, the ε₂ of the transitions between bands is already over 1 at 0.3 eV, the lowest energy that is looked at, so no onset is given. A clear window, in which it stays under 1 just above the plasmon, is looked for only where the plasmon lies under 5 eV.", "At 633 nm, by axis, ε is −3.4 + 13i along a, 0.13 + 13i along b and −2.5 + 17i along c. Depending on the polarisation, it reflects 53% along a, 46% along b and 54% along c, a contrast of 8 points.", "The absorption of a small sphere of it in water has no strong, clear peak between 0.5 and 5 eV, but rises to 86 μm² per μm³ by 5 eV. The sphere's plasmon needs ε₁ near −3.5 and a small ε₂.", "From 0.83 eV to 1.97 eV, ε₁ is negative for one polarisation and positive for another, and that is the widest of several such stretches. But to count as hyperbolic it has to be larger in size than ε₂ in both, and no such range is 0.05 eV wide. Within that stretch it comes nearest at 1.20 eV, where ε is −8.6 + 16i along a, −6.7 + 16i along b and 7.9 + 17i along c.", "The remaining notes are on the crystal's structure and ground state.", "Another structure of this formula, one from Alexandria in space group Pmm2, lies 8 meV per atom below the crystal."]}, "run_times": {"this_property": ["r²SCAN single point with independent-particle optics (8 atoms, 240 k-points, 136 bands, k·p interpolation between the k-points): 2.1 min on 4 vCPUs (AMD EPYC)."]}}